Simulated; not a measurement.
{"formula": "Sc3AgAl", "space_group": "Cmcm", "property": "a calculation that gave no result", "of": {"calculation": "magnetocrystalline anisotropy", "settings": {"functional": "r2SCAN", "self-consistent": false}}, "method": {"name": "magnetocrystalline anisotropy, for the crystal as relaxed in r²SCAN", "program": "dft"}, "notes": ["The remaining notes are on the crystal's structure and ground state.", "r²SCAN can give a metal moments that are too large, or that the real one lacks, and can choose the wrong order."], "caution": "The crystal's structure or ground state is in some doubt; see the notes after the results.", "structure": {"cell": {"a": 4.826, "b": 18.032, "c": 4.826}, "sites": [["Sc", "4c", 0, 0.0583, 0.25], ["Sc", "4c", 0, 0.2494, 0.25], ["Sc", "4c", 0, 0.439, 0.25], ["Ag", "4c", 0, 0.6539, 0.25], ["Al", "4c", 0, 0.8464, 0.25]], "relaxed_in": "r²SCAN", "starting_structure": "a calculated one from the Alexandria database"}, "ground_state": {"method": "r²SCAN", "program": "dft", "energy_above_hull_meV_per_atom": 48, "magnetic_order": "ferromagnetic", "kind_of_order_is_decided_in_this_method": false}, "notes_on_the_results": {"notes": ["The anisotropy is not settled, since the spins' response to spin–orbit coupling could not be solved.", "The remaining notes are on the crystal's structure and ground state.", "The magnetic order is undecided, since the lowest states are too close to rank with confidence."]}, "run_times": {"this_calculation": ["r²SCAN single point with force-theorem magnetic anisotropy, stopped by an error (10 atoms, 196 k-points, spin-polarised): 44 s on 16 vCPUs (AMD EPYC)."]}}